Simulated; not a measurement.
{"formula": "C9H4OF4", "space_group": "P1", "property": "effective masses", "method": {"name": "r²SCAN+rVV10 without spin–orbit coupling or phonons, as the bare bands' conductivity masses, averaged over each edge's carriers at 300 K", "program": "The DFT code and BoltzTraP2 26.3.1"}, "notes": ["A carrier's mass is the harmonic mean over directions.", "The distance to the next band is the least at one k-point, among the states within 0.1 eV of the edge.", "Values are capped at 50 mₑ. A heavier mass is only rough, and the interpolation's noise can make it far too light.", "Coordinates of k are in the reciprocal axes of the conventional cell.", "The remaining notes are on the crystal's structure and ground state.", "In a crystal of molecules, the gap in r²SCAN+rVV10 was typically 35 to 45% narrower than by G₀W₀ in our tests."], "values": {"electron_mass_mₑ": 3.7, "electron_masses_by_direction_mₑ": {"at 5° from [111]": 1.8, "at 12° from [1−10]": 6.2, "at 18° from [11−1]": 13}, "electron_density_of_states_mass_mₑ": 4.2, "effective_density_of_conduction_states_at_300_K_per_cm3": 2.1e+20, "conduction_bottom_at": "zone-boundary point k = (0, 0, 0.5)", "distance_to_the_next_conduction_band_eV": 0.66, "hole_mass_mₑ": 4.3, "hole_masses_by_direction_mₑ": {"at 22° from [111]": 2.2, "at 22° from [1−1−1]": 4.3, "at 16° from [01−1]": "over 50"}, "hole_density_of_states_mass_mₑ": 7.2, "effective_density_of_valence_states_at_300_K_per_cm3": 4.9e+20, "valence_top_at": "zone-boundary point k = (0, 0, 0.5)", "distance_to_the_next_valence_band_eV": 0.29}, "structure": {"cell": {"a": 3.805, "b": 6.165, "c": 8.164, "alpha": 104.58, "beta": 91.89, "gamma": 91.63}, "sites": [["C", "1a", 0, 0, 0], ["C", "1a", 0.0043, 0.955, 0.7022], ["C", "1a", 0.0075, 0.339, 0.2278], ["C", "1a", 0.1918, 0.8995, 0.1078], ["C", "1a", 0.2, 0.2396, 0.3367], ["C", "1a", 0.2857, 0.0157, 0.2721], ["C", "1a", 0.3152, 0.3607, 0.501], ["C", "1a", 0.4237, 0.4636, 0.6399], ["C", "1a", 0.91, 0.2226, 0.0639], ["H", "1a", 0.2893, 0.9812, 0.7106], ["H", "1a", 0.5225, 0.5581, 0.7615], ["H", "1a", 0.9266, 0.8214, 0.5911], ["H", "1a", 0.8777, 0.1099, 0.6978], ["O", "1a", 0.8927, 0.8748, 0.8452], ["F", "1a", 0.2936, 0.6897, 0.0495], ["F", "1a", 0.4729, 0.9135, 0.3693], ["F", "1a", 0.7155, 0.3226, 0.9669], ["F", "1a", 0.9071, 0.5489, 0.2838]], "relaxed_in": "r²SCAN+rVV10", "starting_structure": "a measured one from the Crystallography Open Database"}, "ground_state": {"method": "r²SCAN+rVV10", "program": "dft", "energy_above_hull_meV_per_atom": 479, "magnetic_order": "none"}, "notes_on_the_results": {"notes": ["Holes, whose edge lies at the zone-boundary point k = (0, 0, 0.5): 2.19 mₑ at 22° from [111], 4.32 at 22° from [1−1−1] and 110 at 16° from [01−1], with a harmonic mean of 4.30. Their density-of-states mass, with all bands and valleys, is 7.23 mₑ. At the edge's own wavevector, the next band lies 0.78 eV lower. Among the states within 0.1 eV of the edge, that vertical distance falls to about 0.29 eV.", "The remaining notes are on the crystal's structure and ground state.", "Its volume ends 7% smaller than in the measured structure from which it began. The calculation leaves out thermal and zero-point expansion."], "on_the_method": {"known_error": "We have no test on crystals of molecules or on bands as narrow as its electrons' and holes', whose masses depend strongly on the functional, and whose real carriers often hop as small polarons."}}, "run_times": {"this_property": ["r²SCAN+rVV10 single point with band energies, 4 runs (18 atoms, 60 k-points): from 10 s (bands at 166 k-points) to 15 s (bands at 285 k-points) on 16 vCPUs (AMD EPYC), summing to 51 s.", "BoltzTraP2, band interpolation and Boltzmann transport (18 atoms, 3 bands, 419 irreducible k-points): 4 s on 4 vCPUs (AMD EPYC).", "Together these used 14 vCPU-minutes."]}}